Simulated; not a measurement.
{"formula": "CsLaCu2P2", "space_group": "P-3m1", "property": "relaxed structure and formation energy", "method": {"name": "r²SCAN", "program": "dft", "known_error": "On compounds other than oxides and halides in our tests, it missed measured formation enthalpies by 0.06 eV per atom and volumes by 1.6% on average. Its competing phases and elements may have used any of our builds. Put on one zero, their energies agreed within 0.13 meV per atom in nine of ten, but about one magnetic run in fifty ended in another state."}, "notes": ["A learned potential took the relaxation's first steps, and DFT finished it. No distortion of lower symmetry was looked for, except any that an order of spins or orbitals brings, so the crystal may be unstable against one.", "The hull is built from a list of measured and predicted phases of these elements, in the same method. Most of those were relaxed by a learned potential and then loosely by DFT, which in a few left the potential's cell as it was.", "In our tests the cohesive energies of 22 transition metals missed by 0.4 eV per atom on average, and a compound carries its elements' errors in proportion.", "The states at the Fermi level are averaged over about 0.1 eV.", "Our list of phases has no other structure of this formula, so none was compared."], "values": {"formation_energy_eV_per_atom": -0.82, "energy_above_hull_meV_per_atom": 0, "cohesive_energy_eV_per_atom": 4.02, "band_gap_eV": 0.0, "states_at_fermi_level_per_eV_per_atom": 0.12, "unenhanced_sommerfeld_coefficient_mJ_per_K2_per_mol_of_atoms": 0.28, "density_g_per_cm3": 5.44, "volume_Å3_per_atom": 23.43, "magnetic_order": "none", "dimensions_of_bonding": 3, "is_polar": false, "nearest_neighbours_Å": {"Cu–P": 2.37, "La–P": 3.06, "Cs–Cu": 3.65}, "neighbours": {"Cs": "6 Cu at 3.65 Å, 6 P at 3.74 Å and 6 Cs at 4.10 Å", "La": "6 P at 3.06 Å and 6 Cu at 3.13 Å [LaP₆ octahedron, angles 84 to 96°]", "Cu": "3 P at 2.37 Å, 3 La at 3.13 Å and 3 Cs at 3.65 Å [CuP₃ trigonal plane]", "P": "3 Cu at 2.37 Å, 3 La at 3.06 Å and 3 Cs at 3.74 Å [PCu₃La₃Cs₃ tricapped trigonal prism]"}, "lowest_mixture_of_other_formulas": [{"formula": "LaP", "space_group": "Fm-3m", "share_of_atoms": 0.333, "formation_energy_eV_per_atom": -1.823, "structure_is_from": "the Materials Project"}, {"formula": "Cs3Cu3P2", "space_group": "R-3m", "share_of_atoms": 0.267, "formation_energy_eV_per_atom": -0.385, "structure_is_by_analogy": true}, {"formula": "Cu", "share_of_atoms": 0.233}, {"formula": "Cs2P3", "space_group": "Fmmm", "share_of_atoms": 0.167, "formation_energy_eV_per_atom": -0.614, "structure_is_from": "the Materials Project"}], "energy_above_that_mixture_meV_per_atom": -8}, "structure": {"cell": {"a": 4.1, "c": 9.658}, "sites": [["Cs", "1a", 0, 0, 0], ["La", "1b", 0, 0, 0.5], ["Cu", "2d", "1/3", "2/3", 0.2882], ["P", "2d", "1/3", "2/3", 0.7003]], "relaxed_in": "r²SCAN", "before_relaxation": {"source": "a calculated one from the Alexandria database", "space_group": "P-3m1", "cell": {"a": 4.119, "c": 9.632}, "sites": [["Cs", "1a", 0, 0, 0], ["La", "1b", 0, 0, 0.5], ["Cu", "2d", "1/3", "2/3", 0.2883], ["P", "2d", "1/3", "2/3", 0.6989]]}}, "notes_on_the_results": {"notes": ["Through its 6 P, La shares edges with 6 La and 6 Cu, and corners with 6 Cu. Through its 3 P, Cu shares edges with 3 La, and corners with 3 La and 6 Cu (Cu–P–Cu 120°). That count leaves out Cs.", "The formation energy is relative to bcc Cs, double hcp La, fcc Cu and black P (measured enthalpies usually start from red P or else from white P, which lies higher).", "The relaxed crystal is itself among the listed phases, one from Alexandria.", "No lower state came from starting with parallel spins.", "It has no gap, as the valence and conduction bands overlap, by at least 0.46 eV."]}, "run_times": {"relaxation_and_ground_state": ["The learned potential PET-MAD, first guess at the structure, which DFT may not use (6 atoms): 17 s on 4 vCPUs (Intel Xeon).", "r²SCAN single point, 5 runs (6 atoms): from 4 s (72 k-points, spin-polarised) to 7 s (735 k-points) on 4 vCPUs (AMD EPYC), summing to 26 s.", "r²SCAN relaxation (6 atoms, 324 k-points, 6 steps): 9 s on 4 vCPUs (AMD EPYC).", "r²SCAN single point with band energies, 3 runs (6 atoms, 400 k-points): from 6 s (bands at 30 k-points) to 9 s (bands at 19 k-points) on 4 vCPUs (AMD EPYC), summing to 23 s.", "r²SCAN single point with band energies (6 atoms, 400 k-points, bands at 582 k-points): 8 s on 16 vCPUs (Intel Xeon).", "Together these used 7.1 vCPU-minutes."]}}